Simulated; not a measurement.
{"formula": "PuS2", "space_group": "P4/nmm", "property": "Bader charges", "method": {"name": "r²SCAN, with Bader's analysis of the density", "program": "our DFT code", "known_error": "In our tests on over 100 crystals, our DFT code's and VASP's mean charges of an element differed by 0.01 e in the median, and by about 0.3 e at most, in perchlorates, where our DFT code's match a calculation with all the electrons."}, "notes": ["Sites are numbered by element in the order of the structure's list, and are given only where an element's atoms differ by 0.05 e or more.", "A Bader charge is not an oxidation state: in a salt it's usually smaller, and in an alloy it also counts how the atoms share the space.", "Our own script averages the atoms' charges, and gives any maximum of the density on a bond between two like atoms of a non-metal or metalloid to those atoms.", "Electrons between the atoms, as in an electride, count as an atom's unless the density has a maximum there.", "The values leave out spin–orbit coupling.", "The remaining notes are on the crystal's structure and ground state.", "A real form can lie above another if it is made at high pressure or temperature. DFT can also misrank two forms, as r²SCAN puts rutile above anatase, and hcp Co above bcc.", "A partly filled 5f shell has several states in r²SCAN, and a calculation can end in one that is up to 0.1 eV per atom above the lowest, with another gap and another ranking of the magnetic orders.", "r²SCAN puts the filled 5f levels of plutonium too high and the empty ones too low, which can close a gap.", "r²SCAN can give a metal moments that are too large, or that the real one lacks, and can choose the wrong order."], "caution": "The crystal's structure or ground state is in some doubt; see the notes after the results.", "values": {"mean_charges_e": {"Pu": 1.85, "S": -0.93}, "charges_of_unlike_sites_e": {"S1": -0.66, "S2": -1.19}, "mean_basin_volumes_Å3": {"Pu": 18.6, "S": 21.6}}, "structure": {"origin_choice": 2, "cell": {"a": 3.966, "c": 7.858}, "sites": [["Pu", "2c", 0.25, 0.25, 0.2698], ["S", "2a", 0.75, 0.25, 0], ["S", "2c", 0.25, 0.25, 0.6396]], "relaxed_in": "r²SCAN", "starting_structure": "a calculated one from the Materials Project"}, "ground_state": {"method": "r²SCAN", "program": "our DFT code", "energy_above_hull_meV_per_atom": 66, "magnetic_order": "antiferromagnetic", "kind_of_order_is_decided_in_this_method": false}, "notes_on_the_results": {"notes": ["The remaining notes are on the crystal's structure and ground state.", "Another structure of this formula, one from Alexandria in space group Pbcm, lies 53 meV per atom below the crystal.", "The ground state's moments on plutonium are the spins alone, without the orbital moments that spin–orbit coupling brings. The real moments on plutonium, and their order, may be quite different, or they may vanish.", "The magnetic order is undecided, since the lowest states are too close to rank with confidence."]}, "run_times": {"this_property": ["Our DFT code, r²SCAN single point with Bader charges (12 atoms, 392 k-points, spin-polarised): 32 s on 16 vCPUs (AMD EPYC)."]}}